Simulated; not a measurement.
{"series": "Core levels of the products of the adsorption of the disubstituted silanes, SiH2X2, on bare bixbyite In₂O₃(111)", "what_changes": "the group X", "about": "These values are gathered from the members' own records, and the series may have further members that aren't given here. A pair of members is compared in the methods that have both. The methods disagree on it if two put it in opposite orders, each by more than any stated margin, and it's otherwise too close to tell if one is within that margin. Signs are counted likewise. A percentage is null where the mean size is within the margin. Agreement between methods doesn't show that they're right.", "quantities": [{"quantity": "Si 2p3/2 binding energy from the clean face's vacuum level, in eV", "methods_and_checks": ["Plane-wave PAW DFT in VASP 6.6.1, as the difference of total energies with and without a core hole, corrected on a surface for the hole's periodic images. Each functional takes the same structure, which r²SCAN+rVV10 in our DFT code relaxed, mostly from a learned potential's proposal. Each element's binding energies are tied to one measured line, so the functionals' agreement on their size shows little, and it's their changes between members that test them. The runs have a frozen core, and on our test molecules r²SCAN's 2p shifts of Al, Si, P and S were on average 6 to 7% larger than all-electron PySCF's, by up to 0.6 eV, and some metals' were off by as large a share or more. A small shift whose initial- and final-state parts nearly cancel can be off by a larger one. A member with unlike atoms of an element gives the sort that its note names. Unless the quantity names an element, that atom can be of another element from one member to the next, as the one that binds comes first. Outside metals each face has its own zero, its vacuum level, so a change of binding energy between faces includes that of their potentials, and spectra wouldn't show it as it stands. Members can differ in their site and coverage, and their own records have the known errors."], "members": [{"member": "SiH2Cl2", "note": "2p3/2 of Si in ClH2Si, bonded to 2 H and Cl, and to O of the surface; its sort is unchecked against measurements", "r²SCAN": 107.71, "HSE06": 107.76, "PBEsol": 107.54}, {"member": "SiH2I2", "note": "2p3/2 of Si in H2ISi, bonded to 2 H and I, and to O of the surface; its sort is unchecked against measurements", "r²SCAN": 107.44, "HSE06": 107.5, "PBEsol": 107.3}], "agreement": {"margin": 0.1, "all methods": {"on_each_member's_sign": {"agree": 2, "disagree": 0}, "on_each_pair's_order": {"agree": 1, "disagree": 0}}, "HSE06 against r²SCAN": {"on_each_member's_sign": {"agree": 2, "disagree": 0}, "on_each_pair's_order": {"agree": 1, "disagree": 0}, "mean_difference": 0.055, "mean_absolute_difference_as_percent_of_the_mean_size": 0.1, "mean_absolute_difference_in_changes_between_members_as_percent_of_their_mean_size": 3.7}, "PBEsol against r²SCAN": {"on_each_member's_sign": {"agree": 2, "disagree": 0}, "on_each_pair's_order": {"agree": 1, "disagree": 0}, "mean_difference": -0.155, "mean_absolute_difference_as_percent_of_the_mean_size": 0.1, "mean_absolute_difference_in_changes_between_members_as_percent_of_their_mean_size": 11.1}}}, {"quantity": "shift of the named atom's line from the free molecule's, in eV", "methods_and_checks": ["Plane-wave PAW DFT in VASP 6.6.1, as the difference of total energies with and without a core hole, corrected on a surface for the hole's periodic images. Each functional takes the same structure, which r²SCAN+rVV10 in our DFT code relaxed, mostly from a learned potential's proposal. Each element's binding energies are tied to one measured line, so the functionals' agreement on their size shows little, and it's their changes between members that test them. The runs have a frozen core, and on our test molecules r²SCAN's 2p shifts of Al, Si, P and S were on average 6 to 7% larger than all-electron PySCF's, by up to 0.6 eV, and some metals' were off by as large a share or more. A small shift whose initial- and final-state parts nearly cancel can be off by a larger one. A member with unlike atoms of an element gives the sort that its note names. Unless the quantity names an element, that atom can be of another element from one member to the next, as the one that binds comes first. Outside metals each face has its own zero, its vacuum level, so a change of binding energy between faces includes that of their potentials, and spectra wouldn't show it as it stands. Members can differ in their site and coverage, and their own records have the known errors."], "members": [{"member": "SiH2Cl2", "note": "2p3/2 of Si in ClH2Si, bonded to 2 H and Cl, and to O of the surface; counted from free SiH2Cl2's Si bonded to 2 H and 2 Cl; its sort is unchecked against measurements", "r²SCAN": -1.14, "HSE06": -1.12, "PBEsol": -1.2}, {"member": "SiH2I2", "note": "2p3/2 of Si in H2ISi, bonded to 2 H and I, and to O of the surface; counted from free SiH2I2's Si bonded to 2 H and 2 I; its sort is unchecked against measurements", "r²SCAN": -0.59, "HSE06": -0.57, "PBEsol": -0.67}], "agreement": {"margin": 0.1, "all methods": {"on_each_member's_sign": {"agree": 2, "disagree": 0}, "on_each_pair's_order": {"agree": 1, "disagree": 0}}, "HSE06 against r²SCAN": {"on_each_member's_sign": {"agree": 2, "disagree": 0}, "on_each_pair's_order": {"agree": 1, "disagree": 0}, "mean_difference": 0.02, "mean_absolute_difference_as_percent_of_the_mean_size": 2.3, "mean_absolute_difference_in_changes_between_members_as_percent_of_their_mean_size": 0.0}, "PBEsol against r²SCAN": {"on_each_member's_sign": {"agree": 2, "disagree": 0}, "on_each_pair's_order": {"agree": 1, "disagree": 0}, "mean_difference": -0.07, "mean_absolute_difference_as_percent_of_the_mean_size": 8.1, "mean_absolute_difference_in_changes_between_members_as_percent_of_their_mean_size": 3.6}}}, {"quantity": "shift from the substrate's own line, of a surface atom that the species has changed, in eV", "methods_and_checks": ["Plane-wave PAW DFT in VASP 6.6.1, as the difference of total energies with and without a core hole, corrected on a surface for the hole's periodic images. Each functional takes the same structure, which r²SCAN+rVV10 in our DFT code relaxed, mostly from a learned potential's proposal. Each element's binding energies are tied to one measured line, so the functionals' agreement on their size shows little, and it's their changes between members that test them. The runs have a frozen core, and on our test molecules r²SCAN's 2p shifts of Al, Si, P and S were on average 6 to 7% larger than all-electron PySCF's, by up to 0.6 eV, and some metals' were off by as large a share or more. A small shift whose initial- and final-state parts nearly cancel can be off by a larger one. A member with unlike atoms of an element gives the sort that its note names. Unless the quantity names an element, that atom can be of another element from one member to the next, as the one that binds comes first. Outside metals each face has its own zero, its vacuum level, so a change of binding energy between faces includes that of their potentials, and spectra wouldn't show it as it stands. Members can differ in their site and coverage, and their own records have the known errors."], "members": [{"member": "SiH2Cl2", "note": "3d5/2 of surface In bonded to 5 O, and to Cl of the species; its sort is unchecked against measurements", "r²SCAN": -0.03, "HSE06": -0.05, "PBEsol": -0.02}, {"member": "SiH2I2", "note": "3d5/2 of surface In bonded to 5 O, and to I of the species; the mean of 1 at -0.15 and 1 at 0.18 in r²SCAN; its sort is unchecked against measurements", "r²SCAN": 0.01, "HSE06": -0.01, "PBEsol": 0.03}], "agreement": {"margin": 0.1, "all methods": {"on_each_member's_sign": {"agree": 0, "disagree": 0, "too_close_to_tell": 2}, "on_each_pair's_order": {"agree": 0, "disagree": 0, "too_close_to_tell": 1}}, "HSE06 against r²SCAN": {"on_each_member's_sign": {"agree": 0, "disagree": 0, "too_close_to_tell": 2}, "on_each_pair's_order": {"agree": 0, "disagree": 0, "too_close_to_tell": 1}, "mean_difference": -0.02, "mean_absolute_difference_as_percent_of_the_mean_size": null, "mean_absolute_difference_in_changes_between_members_as_percent_of_their_mean_size": null}, "PBEsol against r²SCAN": {"on_each_member's_sign": {"agree": 0, "disagree": 0, "too_close_to_tell": 2}, "on_each_pair's_order": {"agree": 0, "disagree": 0, "too_close_to_tell": 1}, "mean_difference": 0.015, "mean_absolute_difference_as_percent_of_the_mean_size": null, "mean_absolute_difference_in_changes_between_members_as_percent_of_their_mean_size": null}}}]}